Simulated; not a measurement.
{"formula": "Mg5Te4S", "space_group": "I-4m2", "property": "band gap under pressure", "method": {"name": "r²SCAN+rVV10, from cells of slightly less and more volume with the shape and atoms relaxed, at 0 K", "program": "dft", "known_error": "In our tests of r²SCAN on nine mostly stiff crystals without moments, the gap's dE/d ln V was on average 1.0 eV from the measured one and its dE/dP 7 meV per GPa, though a soft crystal's error per GPa can be many times that."}, "notes": ["The slopes leave out spin–orbit coupling, which can change them.", "The remaining notes are on the crystal's structure and ground state.", "The gap in r²SCAN+rVV10 is typically 20 to 30% too narrow, by our tests.", "With spin–orbit coupling a gap in r²SCAN+rVV10 is usually too narrow, so it needn't be nearer the real one than the gap without."], "values": {"gap_slope_with_pressure_meV_per_GPa": 67.5, "gap_slope_with_log_volume_eV": -2.82, "least_direct_gap_slope_with_log_volume_eV": -2.82, "hydrostatic_bulk_modulus_GPa": 41.7}, "structure": {"cell": {"a": 4.467, "c": 30.93}, "sites": [["Mg", "2a", 0, 0, 0], ["Mg", "4e", 0, 0, 0.2126], ["Mg", "4e", 0, 0, 0.3932], ["Te", "4f", 0, 0.5, 0.0534], ["Te", "4f", 0, 0.5, 0.6599], ["S", "2c", 0, 0.5, 0.25]], "relaxed_in": "r²SCAN+rVV10", "starting_structure": "a calculated one, made by putting other elements into a structure from the Materials Project or the Crystallography Open Database and relaxing it with the learned potential PET-OMat"}, "ground_state": {"method": "r²SCAN+rVV10", "program": "dft", "energy_above_hull_meV_per_atom": 38, "band_gap_eV": 2.77, "band_gap_with_spin_orbit_eV": 2.52, "magnetic_order": "none"}, "notes_on_the_results": {"notes": ["With 2% less and more volume (steps of 0.02 in ln V), and the shape and atoms relaxed, the pressure changes by +0.87 and −0.80 GPa, which is a bulk modulus of 41.7 GPa. Each 1% of volume changes a by 0.27% and c by 0.46%.", "The r²SCAN+rVV10 gap changes by +55 meV when squeezed and by −58 meV when stretched, so dE/d ln V is −2.82 eV and dE/dP is 67.5 meV per GPa.", "The gap stays direct, so the least direct gap has nearly the same slope."]}, "run_times": {"this_property": ["r²SCAN+rVV10 relaxation in a fixed cell, 7 runs (10 atoms, 144 k-points): from 6 s (1 step) to 14 s (3 steps) on 16 vCPUs (AMD EPYC), summing to 69 s.", "r²SCAN+rVV10 single point with band energies, 3 runs (10 atoms, bands at 34 k-points): from 13 s (25 k-points) to 15 s (49 k-points) on 4 vCPUs (AMD EPYC), summing to 42 s.", "Together these used 21 vCPU-minutes."]}}